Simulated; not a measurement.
{"material": "β-Al₁.₅In₀.₅O₃/β-AlIn₀.₂₅Ga₀.₇₅O₃ on β-AlIn₀.₂₅Ga₀.₇₅O₃(−201)", "family": "junctions of β-Ga₂O₃'s alloys", "design": {"substrate": "beta-AlIn0.25Ga0.75O3", "face": "-201", "first": "beta-Al1.5In0.5O3", "second": "beta-AlIn0.25Ga0.75O3"}, "junction": "β-Al₁.₅In₀.₅O₃/β-AlIn₀.₂₅Ga₀.₇₅O₃ on β-AlIn₀.₂₅Ga₀.₇₅O₃(−201)", "structure": "β-gallia", "substrate": "β-AlIn₀.₂₅Ga₀.₇₅O₃", "face": "(−201)", "method": {"program": "dft", "version": "0.2.0 for most permittivities and relaxations of superlattices", "settings": "PAW at 520 eV. Each layer is relaxed in r²SCAN as a strained bulk crystal. Its band edges are those of a dielectric-dependent hybrid, which is PBE0 with its share of exact exchange set once to the inverse of the layer's electronic permittivity in r²SCAN. r²SCAN adds the shifts from a finer k-mesh and from spin–orbit coupling. The potentials at the atoms of an r²SCAN superlattice line up the two layers, whose middles are held while the interfaces relax, and the barriers are the mean of its two interfaces'."}, "check_against_measurements": {"summary": "The barrier for electrons was compared with 10 measured junctions of β-(Al,Ga)₂O₃ on β-Ga₂O₃ (Bhuiyan et al., 2020, 2021 and 2023; Wakabayashi et al., 2018), each a valence offset from photoemission plus measured gaps, with up to 52% Al, which was rounded to eighths. Its mean error was 0.07 eV in a value and 0.12 eV in a change between two junctions, but nine of the ten come from one laboratory and are uncertain by 0.15 to 0.2 eV, and four are on (100), which isn't offered here since its calculated value depends by up to 0.2 eV on where the alloy's cell is cut. The barrier for holes, on which the type of alignment rests, failed its check, and the face's effect, alloys with In or more Al, other substrates and the gaps are unchecked.", "properties": {"barrier for electrons": {"bar": "met", "least_change_taken_as_resolved": "0.2 eV"}}, "failed": {"barrier for holes": "an error in a change of 0.133 eV, against a bar of 0.06 and 0.125 for predicting no change"}}, "warnings": "An alloy is one small ordered cell, the interfaces are undoped, and the atoms don't vibrate. Whether a layer could be grown, or would relax its strain, separate or take another structure, is untested.", "definitions": "The barrier for electrons is the second layer's conduction edge less the first's, and that for holes is the first's valence edge less the second's. Of the four methods, the last is the result, and the only one that the check against measurements speaks of. The substrate only sets the lattice in the plane. Strain is positive under tension, against a lattice that in an alloy is interpolated linearly between calculated ones.", "barriers_from_the_first_layer_into_the_second_eV": {"r²SCAN": {"electrons": -0.373, "holes": 0.15}, "HSE06": {"electrons": -0.315, "holes": 0.139}, "dielectric-dependent hybrid": {"electrons": -0.369, "holes": 0.024}, "that hybrid with spin–orbit coupling": {"electrons": -0.369, "holes": 0.023}}, "calculated_alignment": "between straddling and staggered, as one barrier is under 0.1 eV", "layers": [{"material": "β-Al₁.₅In₀.₅O₃", "is_an_ordered_model_of_an_alloy": true, "strains_along_the_cell_vectors_in_the_plane_percent": [-0.81, -0.46], "principal_strains_in_the_plane_percent": [-0.81, -0.46], "strain_along_the_growth_percent": 0.92, "mean_bonds_A": {"In–O": 2.132, "Al–O": 1.963, "Al–O in tetrahedra": 1.771}, "electronic_permittivity_r2scan": 3.21, "share_of_exact_exchange": 0.311, "orbitals_of_the_edges_r2scan": {"valence": {"O 2p": 0.97, "Al 3p": 0.019}, "conduction": {"O 2s": 0.283, "O 2p": 0.096, "In 5s": 0.317, "In 5p": 0.023, "Al 3s": 0.273, "Al 3p": 0.008}}, "gap_eV": {"r²SCAN": 3.696, "HSE06": 4.755, "dielectric-dependent hybrid": 6.114, "that hybrid with spin–orbit coupling": 6.115}, "structure_before_relaxing_A": {"symbols": ["O", "O", "O", "O", "O", "O", "O", "O", "O", "O", "O", "O", "In", "Al", "In", "Al", "Al", "Al", "Al", "Al"], "cell": [[14.720552, 0.0, 0.0], [0.0, 3.021, 0.0], [3.426854, 0.0, 4.672195]], "positions": [[3.290283, 0.0, 1.013866], [10.650559, 1.5105, 1.013866], [13.045569, 0.0, 1.027883], [5.685293, 1.5105, 1.027883], [8.20951, 0.0, 1.238132], [15.569786, 1.5105, 1.238132], [9.937896, 0.0, 3.434063], [2.57762, 1.5105, 3.434063], [5.101837, 0.0, 3.644312], [12.462113, 1.5105, 3.644312], [14.857123, 0.0, 3.658328], [7.496847, 1.5105, 3.658328], [5.025549, 0.0, 0.028033], [12.385825, 1.5105, 0.028033], [13.121857, 0.0, 4.644161], [5.761581, 1.5105, 4.644161], [14.715041, 0.0, 1.798795], [7.354765, 1.5105, 1.798795], [3.432365, 0.0, 2.8734], [10.792641, 1.5105, 2.8734]]}, "structure_after_relaxing_A": {"symbols": ["O", "O", "O", "O", "O", "O", "O", "O", "O", "O", "O", "O", "In", "Al", "In", "Al", "Al", "Al", "Al", "Al"], "cell": [[14.720552, 0.0, 0.0], [0.0, 3.021, 0.0], [3.421967, 0.0, 4.696893]], "positions": [[3.106456, 0.0, 1.105335], [10.901505, 1.5105, 1.045375], [13.212619, 0.0, 0.913272], [5.713275, 1.5105, 1.175923], [8.071552, -0.0, 1.393423], [15.51373, 1.5105, 1.270593], [10.070967, 0.0, 3.303469], [2.628789, 1.5105, 3.426299], [4.9299, -0.0, 3.783621], [12.429244, 1.5105, 3.52097], [15.036063, -0.0, 3.591558], [7.241014, 1.5105, 3.651518], [4.972983, -0.0, -0.018988], [12.554971, 1.5105, -0.03863], [13.169536, 0.0, 4.715881], [5.587548, 1.5105, 4.735523], [14.763213, 0.0, 1.792283], [7.279533, 1.5105, 1.883382], [3.379306, -0.0, 2.90461], [10.862986, 1.5105, 2.81351]]}}, {"material": "β-AlIn₀.₂₅Ga₀.₇₅O₃", "is_an_ordered_model_of_an_alloy": true, "strains_along_the_cell_vectors_in_the_plane_percent": [0.0, 0.0], "principal_strains_in_the_plane_percent": [-0.0, 0.0], "strain_along_the_growth_percent": 0.07, "mean_bonds_A": {"In–O": 2.129, "Al–O": 1.951, "Al–O in tetrahedra": 1.795, "Ga–O in tetrahedra": 1.839}, "electronic_permittivity_r2scan": 3.4, "share_of_exact_exchange": 0.294, "orbitals_of_the_edges_r2scan": {"valence": {"O 2p": 0.98, "Al 3p": 0.007}, "conduction": {"O 2s": 0.286, "O 2p": 0.091, "In 5s": 0.166, "Al 3s": 0.137, "Al 3p": 0.008, "Ga 4s": 0.296, "Ga 4p": 0.012}}, "gap_eV": {"r²SCAN": 3.473, "HSE06": 4.58, "dielectric-dependent hybrid": 5.769, "that hybrid with spin–orbit coupling": 5.769}, "structure_before_relaxing_A": {"symbols": ["O", "O", "O", "O", "O", "O", "O", "O", "O", "O", "O", "O", "In", "Al", "Al", "Al", "Al", "Ga", "Ga", "Ga"], "cell": [[14.720552, 0.0, 0.0], [0.0, 3.021, 0.0], [3.4063, 0.0, 4.653538]], "positions": [[3.285822, 0.0, 1.009818], [10.646098, 1.5105, 1.009818], [13.041047, 0.0, 1.023778], [5.680771, 1.5105, 1.023778], [8.204063, 0.0, 1.233187], [15.564339, 1.5105, 1.233187], [9.922788, 0.0, 3.42035], [2.562512, 1.5105, 3.42035], [5.085805, 0.0, 3.629759], [12.446081, 1.5105, 3.629759], [14.841029, 0.0, 3.64372], [7.480753, 1.5105, 3.64372], [5.025425, 0.0, 0.027921], [12.385701, 1.5105, 0.027921], [13.101426, 0.0, 4.625616], [5.74115, 1.5105, 4.625616], [14.707127, 0.0, 1.791612], [7.346852, 1.5105, 1.791612], [3.419724, 0.0, 2.861926], [10.78, 1.5105, 2.861926]]}, "structure_after_relaxing_A": {"symbols": ["O", "O", "O", "O", "O", "O", "O", "O", "O", "O", "O", "O", "In", "Al", "Al", "Al", "Al", "Ga", "Ga", "Ga"], "cell": [[14.720552, 0.0, 0.0], [0.0, 3.021, 0.0], [3.448173, 0.0, 4.656591]], "positions": [[3.083773, 0.0, 1.041761], [10.750941, 1.5105, 0.931721], [13.069028, 0.0, 0.981753], [5.761605, 1.5105, 1.189765], [8.374576, 0.0, 1.193843], [15.446603, 1.5105, 1.262656], [10.140069, 0.0, 3.344951], [2.496832, 1.5105, 3.457069], [4.967331, 0.0, 3.76311], [12.601926, 1.5105, 3.678362], [14.878855, 0.0, 3.60788], [7.322133, 1.5105, 3.608914], [5.01399, 0.0, -0.01356], [12.395027, 1.5105, -0.010257], [13.257564, 0.0, 4.618507], [5.610166, 1.5105, 4.691031], [14.668768, 0.0, 1.793703], [7.47698, 1.5105, 1.754847], [3.357873, 0.0, 2.889925], [11.013206, 1.5105, 2.779929]]}}], "superlattice": {"thicknesses_A": {"β-Al₁.₅In₀.₅O₃": 14.1, "β-AlIn₀.₂₅Ga₀.₇₅O₃": 14.0}, "atoms_held": [1, 4, 7, 10, 13, 16, 19, 22, 25, 28, 31, 34, 37, 40, 43, 46, 49, 52, 55, 58, 61, 64, 67, 70, 73, 76, 79, 82, 85, 88, 91, 94, 97, 100, 103, 106, 109, 112, 115, 118], "structure_before_relaxing_A": {"symbols": ["O", "O", "O", "O", "O", "O", "O", "O", "O", "O", "O", "O", "O", "O", "O", "O", "O", "O", "O", "O", "O", "O", "O", "O", "O", "O", "O", "O", "O", "O", "O", "O", "O", "O", "O", "O", "In", "In", "In", "Al", "Al", "Al", "In", "In", "In", "Al", "Al", "Al", "Al", "Al", "Al", "Al", "Al", "Al", "Al", "Al", "Al", "Al", "Al", "Al", "O", "O", "O", "O", "O", "O", "O", "O", "O", "O", "O", "O", "O", "O", "O", "O", "O", "O", "O", "O", "O", "O", "O", "O", "O", "O", "O", "O", "O", "O", "O", "O", "O", "O", "O", "O", "In", "In", "In", "Al", "Al", "Al", "Al", "Al", "Al", "Al", "Al", "Al", "Al", "Al", "Al", "Ga", "Ga", "Ga", "Ga", "Ga", "Ga", "Ga", "Ga", "Ga"], "cell": [[14.720552, 0.0, 0.0], [0.0, 3.021, 0.0], [5.889868, 0.0, 28.060452]], "positions": [[3.106456, 0.0, 1.105335], [6.528423, 0.0, 5.802228], [9.95039, 0.0, 10.499121], [10.901505, 1.5105, 1.045375], [14.323472, 1.5105, 5.742268], [3.024887, 1.5105, 10.439161], [13.212619, 0.0, 0.913272], [1.914034, 0.0, 5.610165], [5.336001, 0.0, 10.307058], [5.713275, 1.5105, 1.175923], [9.135242, 1.5105, 5.872816], [12.557209, 1.5105, 10.569709], [8.071552, 0.0, 1.393423], [11.493519, 0.0, 6.090316], [14.915486, 0.0, 10.787209], [0.793178, 1.5105, 1.270593], [4.215145, 1.5105, 5.967486], [7.637112, 1.5105, 10.664379], [10.070967, 0.0, 3.303469], [13.492934, 0.0, 8.000362], [16.914901, 0.0, 12.697255], [2.628789, 1.5105, 3.426299], [6.050756, 1.5105, 8.123192], [9.472723, 1.5105, 12.820085], [4.9299, 0.0, 3.783621], [8.351867, 0.0, 8.480514], [11.773834, 0.0, 13.177407], [12.429244, 1.5105, 3.52097], [15.851211, 1.5105, 8.217863], [4.552626, 1.5105, 12.914756], [15.036063, 0.0, 3.591558], [3.737478, 0.0, 8.288451], [7.159445, 0.0, 12.985344], [7.241014, 1.5105, 3.651518], [10.662981, 1.5105, 8.348411], [14.084948, 1.5105, 13.045304], [10.862851, 0.0, 28.041464], [8.39495, 0.0, 4.677905], [11.816917, 0.0, 9.374798], [18.444839, 1.5105, 28.021822], [1.256386, 1.5105, 4.658263], [4.678353, 1.5105, 9.355156], [13.169536, 0.0, 4.715881], [16.591503, 0.0, 9.412774], [5.292918, 0.0, 14.109667], [5.587548, 1.5105, 4.735523], [9.009515, 1.5105, 9.432416], [12.431482, 1.5105, 14.129309], [14.763213, 0.0, 1.792283], [3.464628, 0.0, 6.489176], [6.886595, 0.0, 11.186069], [7.279533, 1.5105, 1.883382], [10.7015, 1.5105, 6.580275], [14.123467, 1.5105, 11.277168], [3.379306, 0.0, 2.90461], [6.801273, 0.0, 7.601503], [10.22324, 0.0, 12.298396], [10.862986, 1.5105, 2.81351], [14.284953, 1.5105, 7.510403], [2.986368, 1.5105, 12.207296], [13.349674, 0.0, 15.13244], [16.797847, 0.0, 19.789031], [5.525468, 0.0, 24.445622], [6.29629, 1.5105, 15.0224], [9.744463, 1.5105, 19.678991], [13.192636, 1.5105, 24.335582], [8.614377, 0.0, 15.072432], [12.06255, 0.0, 19.729023], [15.510723, 0.0, 24.385614], [16.027506, 1.5105, 15.280444], [4.755127, 1.5105, 19.937035], [8.2033, 1.5105, 24.593626], [3.919925, 0.0, 15.284522], [7.368098, 0.0, 19.941113], [10.816271, 0.0, 24.597704], [10.991952, 1.5105, 15.353335], [14.440125, 1.5105, 20.009926], [17.888298, 1.5105, 24.666517], [5.685418, 0.0, 17.43563], [9.133591, 0.0, 22.092221], [12.581764, 0.0, 26.748812], [12.762733, 1.5105, 17.547748], [16.210906, 1.5105, 22.204339], [19.659079, 1.5105, 26.86093], [15.233232, 0.0, 17.853789], [18.681405, 0.0, 22.51038], [7.409026, 0.0, 27.166971], [8.147275, 1.5105, 17.769041], [11.595448, 1.5105, 22.425632], [15.043621, 1.5105, 27.082223], [10.424204, 0.0, 17.698559], [13.872377, 0.0, 22.35515], [17.32055, 0.0, 27.011741], [17.588034, 1.5105, 17.699593], [6.315655, 1.5105, 22.356184], [9.763828, 1.5105, 27.012775], [15.279891, 0.0, 14.077119], [4.007512, 0.0, 18.73371], [7.455685, 0.0, 23.390301], [7.940376, 1.5105, 14.080422], [11.388549, 1.5105, 18.737013], [14.836722, 1.5105, 23.393604], [8.802913, 0.0, 18.709186], [12.251086, 0.0, 23.365777], [15.699259, 0.0, 28.022368], [15.876067, 1.5105, 18.78171], [19.32424, 1.5105, 23.438301], [2.161993, 1.5105, 0.03444], [10.214117, 0.0, 15.884382], [13.66229, 0.0, 20.540973], [17.110463, 0.0, 25.197564], [17.742881, 1.5105, 15.845526], [6.470502, 1.5105, 20.502117], [9.918675, 1.5105, 25.158708], [13.623774, 0.0, 16.980604], [17.071947, 0.0, 21.637195], [5.799568, 0.0, 26.293786], [6.558555, 1.5105, 16.870608], [10.006728, 1.5105, 21.527199], [13.454901, 1.5105, 26.18379]]}, "structure_after_relaxing_A": {"symbols": ["O", "O", "O", "O", "O", "O", "O", "O", "O", "O", "O", "O", "O", "O", "O", "O", "O", "O", "O", "O", "O", "O", "O", "O", "O", "O", "O", "O", "O", "O", "O", "O", "O", "O", "O", "O", "In", "In", "In", "Al", "Al", "Al", "In", "In", "In", "Al", "Al", "Al", "Al", "Al", "Al", "Al", "Al", "Al", "Al", "Al", "Al", "Al", "Al", "Al", "O", "O", "O", "O", "O", "O", "O", "O", "O", "O", "O", "O", "O", "O", "O", "O", "O", "O", "O", "O", "O", "O", "O", "O", "O", "O", "O", "O", "O", "O", "O", "O", "O", "O", "O", "O", "In", "In", "In", "Al", "Al", "Al", "Al", "Al", "Al", "Al", "Al", "Al", "Al", "Al", "Al", "Ga", "Ga", "Ga", "Ga", "Ga", "Ga", "Ga", "Ga", "Ga"], "cell": [[14.720552, 0.0, 0.0], [0.0, 3.021, 0.0], [5.889868, 0.0, 28.060452]], "positions": [[3.132353, 0.0, 1.126882], [6.528423, 0.0, 5.802228], [9.942921, -0.0, 10.485541], [10.712918, 1.5105, 0.998775], [14.323472, 1.5105, 5.742268], [3.022006, 1.5105, 10.435405], [13.099681, -0.0, 0.970683], [1.914034, 0.0, 5.610165], [5.330401, -0.0, 10.296635], [5.854505, 1.5105, 1.190309], [9.135242, 1.5105, 5.872816], [12.545592, 1.5105, 10.553791], [8.293836, 0.0, 1.277904], [11.493519, 0.0, 6.090316], [14.914713, -0.0, 10.7777], [0.754628, 1.5105, 1.255025], [4.215145, 1.5105, 5.967486], [7.634835, 1.5105, 10.651156], [10.084792, 0.0, 3.331836], [13.492934, 0.0, 8.000362], [16.929046, 0.0, 12.699981], [2.626272, 1.5105, 3.430134], [6.050756, 1.5105, 8.123192], [9.473287, 1.5105, 12.806193], [4.933416, 0.0, 3.788458], [8.351867, 0.0, 8.480514], [11.745075, -0.0, 13.150081], [12.413342, 1.5105, 3.489036], [15.851211, 1.5105, 8.217863], [4.584882, 1.5105, 12.873012], [15.028126, -0.0, 3.584214], [3.737478, 0.0, 8.288451], [7.185554, -0.0, 12.950035], [7.299046, 1.5105, 3.586547], [10.662981, 1.5105, 8.348411], [14.05818, 1.5105, 13.005471], [10.926352, 0.0, 28.102254], [8.39495, 0.0, 4.677905], [11.813659, -0.0, 9.355146], [18.282533, 1.5105, 28.092409], [1.256386, 1.5105, 4.658263], [4.67385, 1.5105, 9.344329], [13.154048, -0.0, 4.693443], [16.591503, 0.0, 9.412774], [5.330392, 0.0, 14.071597], [5.596444, 1.5105, 4.716271], [9.009515, 1.5105, 9.432416], [12.389395, 1.5105, 14.097034], [14.707802, -0.0, 1.784639], [3.464628, 0.0, 6.489176], [6.882906, -0.0, 11.160028], [7.471629, 1.5105, 1.795214], [10.7015, 1.5105, 6.580275], [14.11389, 1.5105, 11.243906], [3.379048, 0.0, 2.924849], [6.801273, 0.0, 7.601503], [10.207209, -0.0, 12.27064], [10.830047, 1.5105, 2.781423], [14.284953, 1.5105, 7.510403], [3.005069, 1.5105, 12.200491], [13.317382, -0.0, 15.10774], [16.797847, 0.0, 19.789031], [5.531737, 0.0, 24.456979], [6.496883, 1.5105, 15.075202], [9.744463, 1.5105, 19.678991], [13.194973, 1.5105, 24.338321], [8.740403, 0.0, 15.001979], [12.06255, 0.0, 19.729023], [15.515229, 0.0, 24.398714], [15.863, 1.5105, 15.260735], [4.755127, 1.5105, 19.937035], [8.215192, 1.5105, 24.60589], [3.678418, -0.0, 15.399378], [7.368098, 0.0, 19.941113], [10.811474, -0.0, 24.599499], [11.034915, 1.5105, 15.370591], [14.440125, 1.5105, 20.009926], [17.886979, 1.5105, 24.681039], [5.663954, -0.0, 17.40167], [9.133591, 0.0, 22.092221], [12.554246, -0.0, 26.737743], [12.771141, 1.5105, 17.548405], [16.210906, 1.5105, 22.204339], [19.64958, 1.5105, 26.86574], [15.233286, -0.0, 17.845016], [18.681405, 0.0, 22.51038], [7.433678, 0.0, 27.192275], [8.167274, 1.5105, 17.790465], [11.595448, 1.5105, 22.425632], [14.993298, 1.5105, 27.144847], [10.433575, 0.0, 17.704675], [13.872377, 0.0, 22.35515], [17.284541, -0.0, 27.051454], [17.537762, 1.5105, 17.766312], [6.315655, 1.5105, 22.356184], [9.78259, 1.5105, 27.050766], [15.208378, -0.0, 14.009979], [4.007512, 0.0, 18.73371], [7.458821, 0.0, 23.408881], [8.103866, 1.5105, 14.016653], [11.388549, 1.5105, 18.737013], [14.842262, 1.5105, 23.406909], [8.82182, 0.0, 18.729823], [12.251086, 0.0, 23.365777], [15.654767, -0.0, 28.072541], [15.86494, 1.5105, 18.804837], [19.32424, 1.5105, 23.438301], [2.199269, 1.5105, 0.063542], [10.27347, 0.0, 15.889672], [13.66229, 0.0, 20.540973], [17.113077, 0.0, 25.228041], [17.523018, 1.5105, 15.939435], [6.470502, 1.5105, 20.502117], [9.928221, 1.5105, 25.191493], [13.625344, -0.0, 16.953885], [17.071947, 0.0, 21.637195], [5.809538, 0.0, 26.322193], [6.587798, 1.5105, 16.917377], [10.006728, 1.5105, 21.527199], [13.431553, 1.5105, 26.194115]]}}, "run_times": ["r²SCAN relaxation of a strained layer in the DFT code, 2 runs (20 atoms): 18 to 53 s each on 16 vCPUs (AMD EPYC, Intel Xeon).", "r²SCAN bands and permittivity of a strained layer in the DFT code, 2 runs (20 atoms): 32 to 45 s each on 16 vCPUs (AMD EPYC).", "r²SCAN, HSE06, dielectric-dependent hybrid and spin–orbit levels of a strained layer in the DFT code, 2 runs (20 atoms): 29 to 49 s each on 16 vCPUs (AMD EPYC).", "r²SCAN relaxation of the superlattice (120 atoms): 57 s on 16 vCPUs (AMD EPYC)."]}